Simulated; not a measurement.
{"material": "NaTa₀.₅Nb₀.₅O₃/KTaO₃ on CaHfO₃(001)", "family": "junctions of perovskite oxides", "design": {"substrate": "CaHfO3", "face": "001", "first": "NaTa0.5Nb0.5O3", "second": "KTaO3"}, "junction": "NaTa₀.₅Nb₀.₅O₃/KTaO₃ on CaHfO₃(001)", "structure": "perovskite", "substrate": "CaHfO₃", "face": "(001)", "method": {"program": "dft", "version": "0.2.0 for most permittivities and relaxations of superlattices", "settings": "PAW at 520 eV. Each layer is relaxed in r²SCAN as a strained bulk crystal. Its band edges are those of a dielectric-dependent hybrid, which is PBE0 with its share of exact exchange set once to the inverse of the layer's electronic permittivity in r²SCAN. r²SCAN adds the shifts from a finer k-mesh and from spin–orbit coupling. The potentials at the atoms of an r²SCAN superlattice line up the two layers, whose middles are held while the interfaces relax, and the barriers are the mean of its two interfaces'."}, "check_against_measurements": {"summary": "The barrier for holes was compared with five measured junctions (Schafranek et al., 2011; Treske et al., 2015; Baniecki et al., 2017; Kim et al., 2019; Hoffmann et al., 2026), which are too few for a verdict. Two of the five are photoemission values that their authors think 0.3 and 0.4 eV too small, and two more junctions were left out since laboratories disagree. Its mean error was 0.58 eV in a value, more than the measured values' mean size of 0.34 eV, and 0.43 eV in a change between two junctions, which beats predicting no change (0.73 eV) only through one of the five. Two barriers calculated as 1.1 eV were measured as 0.16 and 0.30 eV, and one calculated as −0.54 eV as 0.15 eV. HSE06, which hadn't been chosen beforehand, did better on the same five, with 0.37 eV in a value and 0.16 eV in a change. The barrier for electrons did worse than predicting no change, with a mean error of 1.2 eV on six junctions, whose values were derived from valence offsets and gaps, or from tunnelling fits that their authors call underestimates (Kim et al., 2017 and 2019; Cho et al., 2021). Alloys and the gaps are unchecked.", "properties": {"barrier for holes": {"bar": "missed, with too few cases, an error in a change of 0.43 eV, against a bar of 0.35 and 0.73 for predicting no change, and an error in a value of 0.58 eV, against a bar of 0.17", "least_change_taken_as_resolved": "0.75 eV"}}, "failed": {"barrier for electrons": "an error in a change of 0.83 eV, against a bar of 0.13 and 0.27 for predicting no change"}}, "warnings": "An alloy is one small ordered cell, the interfaces are undoped, and the atoms don't vibrate. Whether a layer could be grown, or would relax its strain, separate or take another structure, is untested. Each bulk layer keeps a centre of inversion, so a ferroelectric is calculated unpolarised. The superlattice's free planes can polarise. In five junctions with a titanate, barring their moves in the plane changed the r²SCAN line-up by up to 0.05 eV. Relaxed in the DFT code's r²SCAN, eleven alloys' lattice constants lay from 0.1% below to 0.8% above the interpolated ones, so an alloy's strains can be out by that much. Two B cations in equal amounts are in rock-salt order, whose gap may be far from a random alloy's. The layers share an AO plane at one interface and a BO₂ plane at the other, and the barriers are the mean of the two. Those planes leave no charge even where the cations' valences differ, so any electron gas is left out.", "definitions": "The barrier for electrons is the second layer's conduction edge less the first's, and that for holes is the first's valence edge less the second's. Of the four methods, the last is the result, and the only one that the check against measurements speaks of. The substrate only sets the lattice in the plane. Strain is positive under tension, against a lattice that in an alloy is interpolated linearly between calculated ones.", "barriers_from_the_first_layer_into_the_second_eV": {"r²SCAN": {"electrons": 0.139, "holes": 0.058}, "HSE06": {"electrons": 0.148, "holes": 0.082}, "dielectric-dependent hybrid": {"electrons": 0.173, "holes": 0.142}, "that hybrid with spin–orbit coupling": {"electrons": 0.081, "holes": 0.138}}, "calculated_alignment": "between straddling and staggered, as one barrier is under 0.1 eV", "layers": [{"material": "NaTa₀.₅Nb₀.₅O₃", "is_an_ordered_model_of_an_alloy": true, "strains_along_the_cell_vectors_in_the_plane_percent": [2.73, 2.73], "principal_strains_in_the_plane_percent": [2.73, 2.73], "strain_along_the_growth_percent": -0.54, "mean_bonds_A": {"Ta–O": 1.996, "Nb–O": 2.0}, "mean_B_O_B_angles_degrees": {"in the plane": 164.8, "across the plane": 157.4}, "electronic_permittivity_r2scan": 5.18, "share_of_exact_exchange": 0.193, "orbitals_of_the_edges_r2scan": {"valence": {"O 2p": 0.999}, "conduction": {"O 2p": 0.033, "Ta 5d": 0.398, "Nb 4d": 0.566}}, "gap_eV": {"r²SCAN": 2.43, "HSE06": 3.351, "dielectric-dependent hybrid": 3.609, "that hybrid with spin–orbit coupling": 3.557}, "structure_before_relaxing_A": {"symbols": ["O", "O", "O", "O", "O", "O", "O", "O", "O", "O", "O", "O", "Ta", "Nb", "Nb", "Ta", "Na", "Na", "Na", "Na"], "cell": [[5.641, 0.0, 0.0], [0.0, 5.641, 0.0], [0.0, 0.0, 7.641429]], "positions": [[1.269225, 1.551275, -0.191022], [4.089725, 1.269225, 0.191022], [1.551275, 4.371775, -0.191022], [4.371775, 4.089725, 0.191022], [0.28207, 0.0, 1.910357], [2.53843, 2.8205, 1.910357], [1.269225, 1.551275, 4.011737], [4.089725, 1.269225, 3.629692], [1.551275, 4.371775, 4.011737], [4.371775, 4.089725, 3.629692], [-0.28207, 0.0, 5.731072], [3.10257, 2.8205, 5.731072], [0.0, 0.0, 0.0], [2.8205, 2.8205, 0.0], [0.0, 0.0, 3.820715], [2.8205, 2.8205, 3.820715], [2.8205, 0.0, 1.910357], [0.0, 2.8205, 1.910357], [2.8205, 0.0, 5.731072], [0.0, 2.8205, 5.731072]]}, "structure_after_relaxing_A": {"symbols": ["O", "O", "O", "O", "O", "O", "O", "O", "O", "O", "O", "O", "Ta", "Nb", "Nb", "Ta", "Na", "Na", "Na", "Na"], "cell": [[5.641, 0.0, 0.0], [0.0, 5.641, 0.0], [0.002851, 0.0, 7.724035]], "positions": [[1.410017, 1.408822, 7.457516], [4.23309, 1.408011, 0.266522], [1.410761, 4.232989, 7.457513], [4.233833, 4.232178, 0.266519], [0.387307, -0.000138, 1.932253], [2.434618, 2.820362, 1.929765], [1.414015, 1.412489, 4.12854], [4.229092, 1.411678, 3.595499], [1.414759, 4.229322, 4.128537], [4.229835, 4.228511, 3.595495], [5.256544, 0.000138, 5.791782], [3.209232, 2.820638, 5.794271], [-0.0, 0.0, -0.0], [2.8205, 2.8205, 0.0], [0.001425, 0.0, 3.862018], [2.821925, 2.8205, 3.862018], [2.863353, 0.00035, 1.931118], [-0.041428, 2.82085, 1.9309], [2.780497, -0.00035, 5.792918], [0.044279, 2.82015, 5.793135]]}}, {"material": "KTaO₃", "is_an_ordered_model_of_an_alloy": false, "strains_along_the_cell_vectors_in_the_plane_percent": [-0.04, -0.04], "principal_strains_in_the_plane_percent": [-0.04, -0.04], "strain_along_the_growth_percent": 0.02, "mean_bonds_A": {"Ta–O": 1.995}, "mean_B_O_B_angles_degrees": {"in the plane": 180.0, "across the plane": 180.0}, "electronic_permittivity_r2scan": 4.91, "share_of_exact_exchange": 0.204, "orbitals_of_the_edges_r2scan": {"valence": {"O 2p": 1.0}, "conduction": {"Ta 5d": 1.0}}, "gap_eV": {"r²SCAN": 2.627, "HSE06": 3.58, "dielectric-dependent hybrid": 3.923, "that hybrid with spin–orbit coupling": 3.776}, "structure_before_relaxing_A": {"symbols": ["O", "O", "O", "O", "O", "O", "O", "O", "O", "O", "O", "O", "Ta", "Ta", "Ta", "Ta", "K", "K", "K", "K"], "cell": [[5.641, 0.0, 0.0], [0.0, 5.641, 0.0], [0.0, 0.0, 7.981697]], "positions": [[1.269225, 1.551275, -0.199553], [4.089725, 1.269225, 0.199553], [1.551275, 4.371775, -0.199553], [4.371775, 4.089725, 0.199553], [0.282036, 0.0, 1.995424], [2.538464, 2.8205, 1.995424], [1.269225, 1.551275, 4.190401], [4.089725, 1.269225, 3.791296], [1.551275, 4.371775, 4.190401], [4.371775, 4.089725, 3.791296], [-0.282036, 0.0, 5.986273], [3.102536, 2.8205, 5.986273], [0.0, 0.0, 0.0], [2.8205, 2.8205, 0.0], [0.0, 0.0, 3.990849], [2.8205, 2.8205, 3.990849], [2.8205, 0.0, 1.995424], [0.0, 2.8205, 1.995424], [2.8205, 0.0, 5.986273], [0.0, 2.8205, 5.986273]]}, "structure_after_relaxing_A": {"symbols": ["O", "O", "O", "O", "O", "O", "O", "O", "O", "O", "O", "O", "Ta", "Ta", "Ta", "Ta", "K", "K", "K", "K"], "cell": [[5.641, 0.0, 0.0], [0.0, 5.641, 0.0], [0.0, 0.0, 7.981359]], "positions": [[1.41024, 1.410261, 7.981319], [4.23074, 1.410239, 4e-05], [1.41026, 4.230761, 7.981319], [4.23076, 4.230739, 4e-05], [4.7e-05, 3.2e-05, 1.99534], [2.820453, 2.820532, 1.99534], [1.41024, 1.410261, 3.99072], [4.23074, 1.410239, 3.990639], [1.41026, 4.230761, 3.99072], [4.23076, 4.230739, 3.990639], [5.640953, -3.2e-05, 5.986019], [2.820547, 2.820468, 5.986019], [0.0, 0.0, 0.0], [2.8205, 2.8205, 0.0], [0.0, 0.0, 3.990679], [2.8205, 2.8205, 3.990679], [2.82051, 2.4e-05, 1.99534], [-1e-05, 2.820524, 1.99534], [2.82049, -2.4e-05, 5.986019], [1e-05, 2.820476, 5.986019]]}}], "superlattice": {"thicknesses_A": {"KTaO₃": 21.9, "NaTa₀.₅Nb₀.₅O₃": 25.1}, "atoms_held": [1, 3, 6, 8, 11, 14, 17, 20, 23, 26, 29, 31, 34, 36, 39, 42, 45, 48, 51, 53, 56, 59, 63, 66, 70, 73, 76, 79, 82, 85, 89, 92, 95, 98, 102, 105, 108, 111, 115, 118], "structure_before_relaxing_A": {"symbols": ["O", "O", "O", "O", "O", "O", "O", "O", "O", "O", "O", "O", "O", "O", "O", "O", "O", "O", "O", "O", "O", "O", "O", "O", "O", "O", "O", "O", "O", "O", "O", "O", "O", "Ta", "Ta", "Ta", "Ta", "Ta", "Ta", "Ta", "Ta", "Ta", "Ta", "Ta", "K", "K", "K", "K", "K", "K", "K", "K", "K", "K", "K", "O", "O", "O", "O", "O", "O", "O", "O", "O", "O", "O", "O", "O", "O", "O", "O", "O", "O", "O", "O", "O", "O", "O", "O", "O", "O", "O", "O", "O", "O", "O", "O", "O", "O", "O", "O", "O", "O", "O", "Ta", "Ta", "Ta", "Nb", "Nb", "Nb", "Nb", "Nb", "Nb", "Nb", "Ta", "Ta", "Ta", "Na", "Na", "Na", "Na", "Na", "Na", "Na", "Na", "Na", "Na", "Na", "Na", "Na"], "cell": [[5.641, 0.0, 0.0], [0.0, 5.641, 0.0], [0.009266, 0.0, 47.051851]], "positions": [[1.419506, 1.410261, 47.051811], [1.41024, 1.410261, 7.981319], [1.41024, 1.410261, 15.962678], [4.23074, 1.410239, 7.981399], [4.23074, 1.410239, 15.962758], [1.419526, 4.230761, 47.051811], [1.41026, 4.230761, 7.981319], [1.41026, 4.230761, 15.962678], [4.23076, 4.230739, 7.981399], [4.23076, 4.230739, 15.962758], [5.641047, 3.2e-05, 1.99534], [5.641047, 3.2e-05, 9.976699], [5.641047, 3.2e-05, 17.958058], [2.820453, 2.820532, 1.99534], [2.820453, 2.820532, 9.976699], [2.820453, 2.820532, 17.958058], [1.41024, 1.410261, 3.99072], [1.41024, 1.410261, 11.972079], [1.41024, 1.410261, 19.953438], [4.23074, 1.410239, 3.990639], [4.23074, 1.410239, 11.971998], [4.23074, 1.410239, 19.953357], [1.41026, 4.230761, 3.99072], [1.41026, 4.230761, 11.972079], [1.41026, 4.230761, 19.953438], [4.23076, 4.230739, 3.990639], [4.23076, 4.230739, 11.971998], [4.23076, 4.230739, 19.953357], [5.640953, 5.640968, 5.986019], [5.640953, 5.640968, 13.967378], [2.820547, 2.820468, 5.986019], [2.820547, 2.820468, 13.967378], [2.820547, 2.820468, 21.948737], [0.0, -0.0, 0.0], [5.641, -0.0, 7.981359], [5.641, -0.0, 15.962718], [2.8205, 2.8205, 7.981359], [2.8205, 2.8205, 15.962718], [5.641, -0.0, 3.990679], [5.641, -0.0, 11.972038], [5.641, -0.0, 19.953397], [2.8205, 2.8205, 3.990679], [2.8205, 2.8205, 11.972038], [2.8205, 2.8205, 19.953397], [2.82051, 2.4e-05, 1.99534], [2.82051, 2.4e-05, 9.976699], [2.82051, 2.4e-05, 17.958058], [5.64099, 2.820524, 1.99534], [5.64099, 2.820524, 9.976699], [5.64099, 2.820524, 17.958058], [2.82049, 5.640976, 5.986019], [2.82049, 5.640976, 13.967378], [5.64101, 2.820476, 5.986019], [5.64101, 2.820476, 13.967378], [5.64101, 2.820476, 21.948737], [1.407879, 1.408822, 23.613227], [1.41073, 1.408822, 31.337262], [1.413581, 1.408822, 39.061297], [4.233803, 1.408011, 24.146268], [4.236654, 1.408011, 31.870303], [4.239505, 1.408011, 39.594338], [4.23309, 1.408011, 0.266522], [1.408623, 4.232989, 23.613224], [1.411474, 4.232989, 31.337259], [1.414325, 4.232989, 39.061294], [4.234546, 4.232178, 24.146265], [4.237397, 4.232178, 31.8703], [4.240248, 4.232178, 39.594335], [4.233833, 4.232178, 0.266519], [0.38802, 5.640862, 25.811999], [0.390871, 5.640862, 33.536034], [0.393722, 5.640862, 41.260069], [2.435331, 2.820362, 25.809511], [2.438182, 2.820362, 33.533546], [2.441033, 2.820362, 41.257581], [1.414728, 1.412489, 28.008286], [1.417579, 1.412489, 35.732321], [1.42043, 1.412489, 43.456356], [4.229805, 1.411678, 27.475245], [4.232656, 1.411678, 35.19928], [4.235507, 1.411678, 42.923315], [1.415472, 4.229322, 28.008283], [1.418323, 4.229322, 35.732318], [1.421174, 4.229322, 43.456353], [4.230548, 4.228511, 27.475241], [4.233399, 4.228511, 35.199276], [4.23625, 4.228511, 42.923311], [5.254406, 0.000138, 21.947493], [5.257257, 0.000138, 29.671528], [5.260108, 0.000138, 37.395563], [5.262959, 0.000138, 45.119598], [3.209945, 2.820638, 29.674017], [3.212796, 2.820638, 37.398052], [3.215647, 2.820638, 45.122087], [5.641713, 0.0, 23.879746], [5.644564, 0.0, 31.603781], [5.647415, 0.0, 39.327816], [2.821213, 2.8205, 23.879746], [2.824064, 2.8205, 31.603781], [2.826915, 2.8205, 39.327816], [2.8205, 2.8205, -0.0], [5.643138, 0.0, 27.741764], [5.645989, 0.0, 35.465799], [5.64884, 0.0, 43.189834], [2.822638, 2.8205, 27.741764], [2.825489, 2.8205, 35.465799], [2.82834, 2.8205, 43.189834], [2.864066, 0.00035, 25.810864], [2.866917, 0.00035, 33.534899], [2.869768, 0.00035, 41.258934], [5.600285, 2.82085, 25.810646], [5.603136, 2.82085, 33.534681], [5.605987, 2.82085, 41.258716], [2.778359, 5.64065, 21.948629], [2.78121, 5.64065, 29.672664], [2.784061, 5.64065, 37.396699], [2.786912, 5.64065, 45.120734], [0.044992, 2.82015, 29.672881], [0.047843, 2.82015, 37.396916], [0.050694, 2.82015, 45.120951]]}, "structure_after_relaxing_A": {"symbols": ["O", "O", "O", "O", "O", "O", "O", "O", "O", "O", "O", "O", "O", "O", "O", "O", "O", "O", "O", "O", "O", "O", "O", "O", "O", "O", "O", "O", "O", "O", "O", "O", "O", "Ta", "Ta", "Ta", "Ta", "Ta", "Ta", "Ta", "Ta", "Ta", "Ta", "Ta", "K", "K", "K", "K", "K", "K", "K", "K", "K", "K", "K", "O", "O", "O", "O", "O", "O", "O", "O", "O", "O", "O", "O", "O", "O", "O", "O", "O", "O", "O", "O", "O", "O", "O", "O", "O", "O", "O", "O", "O", "O", "O", "O", "O", "O", "O", "O", "O", "O", "O", "Ta", "Ta", "Ta", "Nb", "Nb", "Nb", "Nb", "Nb", "Nb", "Nb", "Ta", "Ta", "Ta", "Na", "Na", "Na", "Na", "Na", "Na", "Na", "Na", "Na", "Na", "Na", "Na", "Na"], "cell": [[5.641, 0.0, 0.0], [0.0, 5.641, 0.0], [0.009266, 0.0, 47.051851]], "positions": [[1.393196, 1.41145, 46.915136], [1.41024, 1.410261, 7.981319], [1.40255, 1.411486, 15.950967], [4.23074, 1.410239, 7.981399], [4.223267, 1.40931, 15.969804], [1.393216, 4.229572, 46.915136], [1.41026, 4.230761, 7.981319], [1.40257, 4.229536, 15.950967], [4.23076, 4.230739, 7.981399], [4.223287, 4.231668, 15.969804], [5.698569, 3.2e-05, 1.992387], [5.641047, 3.2e-05, 9.976699], [5.672085, 3.2e-05, 17.953109], [2.745804, 2.820532, 2.009629], [2.820453, 2.820532, 9.976699], [2.786376, 2.820532, 17.952069], [1.405139, 1.409153, 4.01517], [1.41024, 1.410261, 11.972079], [1.429006, 1.397378, 20.014177], [4.226978, 1.410537, 3.971701], [4.23074, 1.410239, 11.971998], [4.236651, 1.409884, 19.900056], [1.405159, 4.231869, 4.01517], [1.41026, 4.230761, 11.972079], [1.429026, 4.243644, 20.014177], [4.226998, 4.230441, 3.971701], [4.23076, 4.230739, 11.971998], [4.236671, 4.231094, 19.900056], [5.62883, 5.640968, 5.986629], [5.640953, 5.640968, 13.967378], [2.827538, 2.820468, 5.989344], [2.820547, 2.820468, 13.967378], [2.956703, 2.820468, 21.907988], [0.09268, -0.0, -0.00589], [5.641, 0.0, 7.981359], [5.649724, 0.0, 15.960543], [2.8205, 2.8205, 7.981359], [2.824659, 2.8205, 15.959898], [5.684893, 0.0, 3.992852], [5.641, 0.0, 11.972038], [5.559997, 0.0, 19.946031], [2.856672, 2.8205, 3.992296], [2.8205, 2.8205, 11.972038], [2.761663, 2.8205, 19.947929], [2.850774, 2.4e-05, 2.007522], [2.82051, 2.4e-05, 9.976699], [2.79981, 2.4e-05, 17.953409], [5.683854, 2.820524, 1.998558], [5.64099, 2.820524, 9.976699], [5.625848, 2.820524, 17.949886], [2.832784, 5.640976, 5.989655], [2.82049, 5.640976, 13.967378], [5.650165, 2.820476, 5.989192], [5.64101, 2.820476, 13.967378], [5.601409, 2.820476, 21.924023], [1.47274, 1.383538, 23.721147], [1.41073, 1.408822, 31.337262], [1.425386, 1.410006, 39.043942], [4.281812, 1.418079, 24.084318], [4.236654, 1.408011, 31.870303], [4.250334, 1.406927, 39.605075], [4.209154, 1.405348, 0.102783], [1.473484, 4.258273, 23.721144], [1.411474, 4.232989, 31.337259], [1.42613, 4.231805, 39.043939], [4.282555, 4.22211, 24.084315], [4.237397, 4.232178, 31.8703], [4.251077, 4.233262, 39.605072], [4.209897, 4.234841, 0.10278], [0.363482, 5.640862, 25.82619], [0.390871, 5.640862, 33.536034], [0.408741, 5.640862, 41.248598], [2.462788, 2.820362, 25.827009], [2.438182, 2.820362, 33.533546], [2.425436, 2.820362, 41.248698], [1.412372, 1.411397, 28.023407], [1.417579, 1.412489, 35.732321], [1.409104, 1.412951, 43.42644], [4.231069, 1.412698, 27.47861], [4.232656, 1.411678, 35.19928], [4.225102, 1.410129, 42.927099], [1.413116, 4.230414, 28.023404], [1.418323, 4.229322, 35.732318], [1.409848, 4.22886, 43.426437], [4.231812, 4.227491, 27.478606], [4.233399, 4.228511, 35.199276], [4.225845, 4.23006, 42.927095], [5.513669, 0.000138, 21.927587], [5.245254, 0.000138, 29.676142], [5.260108, 0.000138, 37.395563], [5.336185, 0.000138, 45.121011], [3.205175, 2.820638, 29.680935], [3.212796, 2.820638, 37.398052], [3.065839, 2.820638, 45.104335], [5.565006, 0.0, 23.907163], [5.644564, 0.0, 31.603781], [5.519511, -0.0, 39.350759], [2.712939, 2.8205, 23.877899], [2.824064, 2.8205, 31.603781], [2.692064, 2.8205, 39.297366], [2.953407, 2.8205, 0.011913], [5.792682, -0.0, 27.780923], [5.645989, 0.0, 35.465799], [5.803519, -0.0, 43.20284], [2.972812, 2.8205, 27.724649], [2.825489, 2.8205, 35.465799], [2.960176, 2.8205, 43.145912], [2.864546, 0.00035, 25.782943], [2.866917, 0.00035, 33.534899], [2.876764, 0.00035, 41.258177], [5.638218, 2.82085, 25.828784], [5.603136, 2.82085, 33.534681], [5.614366, 2.82085, 41.256143], [2.664213, 5.64065, 21.885998], [2.844881, 5.64065, 29.698401], [2.784061, 5.64065, 37.396699], [2.934822, 5.64065, 45.132069], [0.09795, 2.82015, 29.694901], [0.047843, 2.82015, 37.396916], [0.193182, 2.82015, 45.144546]]}}, "run_times": ["r²SCAN relaxation of a strained layer in the DFT code, 4 runs (20 atoms): 22 to 45 s each on 16 vCPUs (AMD EPYC, Intel Xeon).", "r²SCAN bands and permittivity of a strained layer in the DFT code, 2 runs (20 atoms): 81 to 83 s each on 16 vCPUs (Intel Xeon).", "r²SCAN, HSE06, dielectric-dependent hybrid and spin–orbit levels of a strained layer in the DFT code, 2 runs (20 atoms): 80 to 125 s each on 16 vCPUs (AMD EPYC, Intel Xeon).", "r²SCAN relaxation of the superlattice (120 atoms): 1,053 s on 16 vCPUs (Intel Xeon)."]}